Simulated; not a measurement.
{"material": "amorphous SiO₂/largely crystalline HfO₂ with an oxide layer of 75% La and 25% Dy", "family": "dipole layers between amorphous silica and largely crystalline hafnia", "design": {"dopant": "La", "codopant": "Dy", "share": 25}, "added_cations_1e14_per_cm2": {"Dy": 1.81, "La": 5.44}, "method": "Learned potentials made this structure. NEP89 quenched the two films, and PET-MAD relaxed them, and then, with every mass set to 25 u, melted the middle of the stack at 5000 K, held it at 3200 K for 4.5 ps, cooled it to 1400 K in 9 ps and then to 100 K, and relaxed it. r²SCAN in our DFT code at 500 eV (PAW, Γ point, dipole correction) then relaxed it for up to 12 steps, towards 0.12 eV/Å. Atoms tagged 0 stayed where the potentials put them, and those tagged 2 moved as one body. The undoped stacks' and crystalline oxides' values were calculated beforehand in our DFT code, with the same PAW files. A threshold shift is the vacuum step of a blank, which is the same stack with a layer of HfO₂, less this stack's. The learned potential is poor for open 4f shells, so it melted Y in place of Dy, and only the DFT relaxation tells the two apart. There Dy is trivalent, with its 4f electrons held in the core, so their levels are left out of the gap.", "check_against_measurements": "This method missed its check: for six elements, differences between mean shifts were 0.32 V off, where 0.25 was allowed and predicting no change gives 0.44. That supports a large change's direction, and not its size. The other quantities are unchecked. Measured with Dy alone, in other stacks: about −0.25 V from a 1 nm cap, of which an unknown share reached the interface (Van Elshocht et al., Journal of Vacuum Science and Technology B 27, 209, 2009).", "limits": "There is no silicon channel, gate metal or fixed charge, and the layer was put at the interface by hand. The potentials have no explicit long-range electrostatics. PET-MAD's energies favour large dipoles more than r²SCAN's do, so it probably exaggerates differences between layers. The slab's free faces can set its gap. The melt's height is fixed by an assumed volume for each oxide, which the added thickness mostly repeats.", "note": "This is one small glass. Its step scatters from glass to glass by 0.6 to 1.2 V, depending on the layer, so only the mean of many is a prediction. A state's shares are as our DFT code divides it among the atoms, and another division would give other shares.", "caution": "Some of these results are doubtful; see the notes after them.", "zero_of_the_shifts": "The blank only adds HfO₂ to HfO₂, which should shift nothing, yet its vacuum step lies 0.26 ± 0.05 V from that of the stack with no layer, for an unknown cause. So the zero of these shifts is unsure by about that much, and those from the blank were mostly more negative than the measured ones.", "threshold_shift_of_all_cells_V": {"mean": -0.62, "standard_error": 0.06, "cells": 127, "mean_from_the_stack_with_no_layer": -0.359}, "r2SCAN": {"vacuum_step_hafnia_less_silica_eV": -0.331, "slab_gap_eV": 4.19, "highest_filled_state_shares": {"O": 0.94, "Si": 0.0, "Hf": 0.01, "La": 0.01, "Dy": 0.03}, "lowest_empty_state_shares": {"O": 0.41, "Si": 0.0, "Hf": 0.55, "La": 0.03, "Dy": 0.0}, "threshold_shift_V": -0.443, "largest_force_left_eV_per_angstrom": 0.295, "dopants": {"Dy": {"effective_coordination_number": 5.29, "oxygen_bond_angstrom": 2.293, "share_of_its_oxygens_on_Si": 0.45, "share_of_its_oxygens_on_Hf": 0.45}, "La": {"effective_coordination_number": 5.64, "oxygen_bond_angstrom": 2.44, "share_of_its_oxygens_on_Si": 0.38, "share_of_its_oxygens_on_Hf": 0.54}}, "Si_O_Si_bridges": 44, "oxygens_on_one_Si": 8, "O_O_bonds": 0}, "structure_from_the_learned_potentials": {"cell_angstrom": [10.5, 10.5, 30.0], "elements": "O O O O O O Si O O O O Si O Si O O O O O O Si Si O O O Si O O Si Si O O Si O O O Si Si O O O Si O Si O Si O O O O O Si Si Si O O Si Si O Si O Si O Si O O O Si O O O Si O O O Hf O O O Hf Hf Hf O O O Hf Hf O O O O O O O O O O O Hf O O Hf O Hf O Hf O O Hf Hf O O Hf O O Hf Hf Hf O O O O O Hf Hf Hf O O O O O O Hf O O O Hf Hf O O Hf Hf O O O La O Dy O O O La La La La O O La O O O O O Dy", "tags": "10001101011011010100010001101011110100110100101110011000110110110010001012112222121121221212222111111221211221212112211222212111121221121112221211111111111111111111", "positions_angstrom": [[2.006, 6.241, 12.953], [0.661, 9.747, 8.423], [6.392, 0.08, 6.158], [7.056, 6.276, 8.048], [9.925, 1.887, 12.135], [6.768, 4.288, 9.989], [3.548, 4.322, 8.67], [4.025, 3.464, 14.136], [1.014, 5.761, 5.8], [2.305, 8.272, 10.25], [4.213, 1.575, 12.415], [2.032, 4.522, 6.099], [3.004, 8.182, 8.032], [6.019, 8.913, 9.997], [0.21, 8.219, 6.305], [8.812, 2.151, 9.709], [8.786, 9.761, 7.148], [3.452, 5.707, 9.567], [6.623, 9.384, 8.572], [3.448, 2.837, 9.317], [7.683, 5.137, 8.978], [4.798, 0.015, 12.403], [4.848, 4.446, 7.7], [6.923, 8.059, 6.222], [3.56, 4.6, 5.447], [10.191, 6.496, 9.853], [5.227, 3.917, 11.848], [0.083, 6.417, 8.211], [2.171, 9.322, 8.943], [8.781, 2.547, 8.172], [4.93, 7.746, 9.824], [5.037, 2.042, 16.281], [3.967, 3.238, 12.557], [3.635, 9.7, 13.136], [0.452, 0.403, 6.044], [0.266, 4.278, 12.988], [10.4, 6.648, 6.601], [6.131, 1.59, 6.725], [0.765, 5.597, 10.7], [7.259, 8.236, 10.77], [1.228, 3.154, 5.65], [1.479, 5.033, 12.082], [7.602, 1.926, 7.284], [0.953, 1.858, 6.611], [9.894, 7.961, 10.657], [5.069, 4.354, 6.094], [8.75, 5.816, 9.987], [5.346, 10.088, 10.919], [7.338, 2.282, 11.777], [2.431, 1.623, 7.22], [10.278, 2.245, 7.665], [10.375, 2.71, 13.459], [8.676, 1.53, 11.168], [3.51, 1.493, 8.413], [5.62, 2.829, 5.773], [5.017, 1.381, 7.879], [7.413, 9.541, 14.032], [6.817, 3.883, 11.574], [8.871, 6.285, 6.115], [3.437, 7.33, 9.418], [2.58, 3.819, 11.881], [7.275, 6.494, 6.456], [7.627, 4.739, 12.645], [8.654, 8.854, 11.293], [2.263, 4.556, 7.711], [8.531, 4.134, 8.04], [8.691, 10.436, 10.898], [10.399, 9.663, 6.977], [6.222, 5.468, 5.701], [3.064, 0.186, 9.222], [8.486, 8.922, 12.911], [7.186, 9.444, 7.037], [8.939, 8.431, 18.481], [4.04, 10.206, 24.541], [7.236, 4.929, 15.531], [0.165, 7.22, 19.063], [9.277, 2.56, 22.539], [7.536, 7.766, 24.495], [7.542, 10.209, 24.543], [5.788, 3.807, 24.123], [5.806, 10.401, 20.349], [7.539, 1.149, 23.018], [7.047, 6.6, 17.589], [2.783, 9.771, 16.063], [4.038, 2.514, 24.49], [2.219, 1.732, 20.325], [4.043, 6.394, 23.017], [9.29, 0.03, 22.729], [7.822, 2.724, 16.984], [4.037, 4.957, 24.549], [3.985, 0.814, 20.912], [2.283, 2.553, 22.538], [0.543, 4.953, 24.553], [9.284, 7.807, 22.538], [5.792, 0.031, 22.726], [3.495, 3.393, 19.721], [9.862, 4.882, 16.422], [2.071, 0.891, 18.576], [2.34, 5.039, 20.389], [7.006, 6.22, 20.76], [0.513, 6.061, 20.904], [5.792, 9.059, 24.115], [5.785, 2.557, 22.535], [7.566, 2.235, 19.143], [7.538, 4.958, 24.553], [9.601, 4.378, 20.542], [0.964, 3.519, 20.396], [0.533, 2.511, 24.494], [9.286, 3.808, 24.128], [5.876, 4.601, 20.647], [5.791, 5.278, 22.733], [1.834, 5.937, 18.727], [7.539, 6.397, 23.023], [5.579, 8.794, 19.19], [10.113, 7.327, 14.765], [2.293, 9.056, 24.116], [0.543, 6.391, 23.021], [9.415, 10.165, 20.206], [0.625, 9.055, 19.672], [2.299, 7.803, 22.531], [7.532, 2.515, 24.496], [4.046, 7.764, 24.489], [9.291, 5.281, 22.741], [7.209, 7.665, 19.343], [4.039, 1.145, 23.016], [1.606, 9.685, 17.591], [0.809, 7.791, 17.239], [7.692, 3.677, 20.769], [9.096, 5.884, 19.177], [0.548, 7.762, 24.488], [0.113, 10.371, 16.572], [2.291, 5.275, 22.731], [9.29, 9.06, 24.121], [0.434, 0.952, 20.93], [4.255, 4.995, 17.084], [0.541, 10.202, 24.546], [8.143, 4.814, 17.43], [4.303, 3.169, 17.742], [4.155, 5.758, 20.897], [2.288, 0.027, 22.727], [0.538, 1.143, 23.02], [2.289, 3.807, 24.123], [7.548, 1.058, 20.867], [5.792, 7.806, 22.531], [7.685, 9.164, 20.637], [1.979, 8.216, 14.079], [6.204, 3.985, 18.731], [9.038, 5.433, 14.254], [5.803, 1.286, 18.923], [8.187, 0.052, 15.032], [9.008, 0.819, 18.681], [6.828, 2.527, 14.892], [10.175, 2.161, 16.788], [5.473, 6.59, 15.829], [3.141, 1.384, 15.054], [2.429, 3.028, 16.852], [9.152, 3.007, 14.479], [1.979, 5.388, 16.402], [9.294, 3.459, 18.773], [7.04, 8.249, 14.953], [3.257, 6.963, 15.383], [6.166, 10.433, 13.377], [1.002, 2.006, 14.344], [9.19, 8.688, 16.2]]}, "structure_after_r2SCAN": {"cell_angstrom": [10.5, 10.5, 30.0], "elements": "O O O O O O Si O O O O Si O Si O O O O O O Si Si O O O Si O O Si Si O O Si O O O Si Si O O O Si O Si O Si O O O O O Si Si Si O O Si Si O Si O Si O Si O O O Si O O O Si O O O Hf O O O Hf Hf Hf O O O Hf Hf O O O O O O O O O O O Hf O O Hf O Hf O Hf O O Hf Hf O O Hf O O Hf Hf Hf O O O O O Hf Hf Hf O O O O O O Hf O O O Hf Hf O O Hf Hf O O O La O Dy O O O La La La La O O La O O O O O Dy", "tags": "10001101011011010100010001101011110100110100101110011000110110110010001012112222121121221212222111111221211221212112211222212111121221121112221211111111111111111111", "positions_angstrom": [[1.748, 5.876, 13.128], [0.661, 9.747, 8.423], [6.392, 0.08, 6.158], [7.056, 6.276, 8.048], [9.928, 1.417, 12.007], [6.725, 4.276, 9.982], [3.548, 4.322, 8.67], [3.597, 3.408, 14.068], [1.014, 5.761, 5.8], [2.309, 8.269, 10.244], [4.308, 1.543, 12.385], [2.032, 4.522, 6.099], [2.972, 8.188, 8.01], [6.028, 8.85, 9.966], [0.21, 8.219, 6.305], [8.84, 2.175, 9.702], [8.786, 9.761, 7.148], [3.442, 5.712, 9.547], [6.623, 9.384, 8.572], [3.448, 2.837, 9.317], [7.683, 5.137, 8.978], [4.837, -0.045, 12.327], [4.848, 4.446, 7.7], [6.923, 8.059, 6.222], [3.56, 4.6, 5.447], [10.206, 6.455, 9.833], [5.398, 3.865, 12.161], [0.083, 6.417, 8.211], [2.167, 9.325, 8.946], [8.781, 2.547, 8.172], [4.918, 7.716, 9.763], [5.262, 1.747, 15.923], [3.974, 3.195, 12.543], [3.663, 9.631, 13.022], [0.452, 0.403, 6.044], [0.345, 3.812, 12.607], [10.4, 6.648, 6.601], [6.131, 1.59, 6.725], [0.811, 5.571, 10.651], [7.227, 8.083, 10.728], [1.228, 3.154, 5.65], [1.491, 4.822, 11.965], [7.602, 1.926, 7.284], [0.953, 1.858, 6.611], [9.9, 7.938, 10.552], [5.069, 4.354, 6.094], [8.768, 5.774, 9.98], [5.378, 10.054, 10.847], [7.353, 2.167, 11.714], [2.431, 1.623, 7.22], [10.278, 2.245, 7.665], [10.516, 2.307, 13.231], [8.633, 1.358, 11.048], [3.51, 1.493, 8.413], [5.62, 2.829, 5.773], [5.017, 1.381, 7.879], [7.477, 9.468, 13.913], [6.904, 3.807, 11.551], [8.871, 6.285, 6.115], [3.418, 7.33, 9.384], [2.773, 3.85, 11.618], [7.275, 6.494, 6.456], [7.889, 4.637, 12.457], [8.624, 8.784, 11.158], [2.263, 4.556, 7.711], [8.531, 4.134, 8.04], [8.512, 10.314, 10.589], [10.399, 9.663, 6.977], [6.222, 5.468, 5.701], [3.064, 0.186, 9.222], [8.545, 8.972, 12.755], [7.186, 9.444, 7.037], [9.198, 8.095, 18.337], [4.267, 9.744, 24.176], [7.505, 4.636, 15.266], [0.442, 6.763, 18.672], [9.504, 2.097, 22.174], [7.764, 7.304, 24.13], [7.769, 9.746, 24.178], [6.015, 3.345, 23.758], [6.013, 10.024, 19.992], [7.766, 0.686, 22.653], [7.44, 6.379, 17.234], [3.01, 9.402, 15.913], [4.265, 2.051, 24.125], [2.41, 1.347, 19.975], [4.27, 5.931, 22.652], [9.516, -0.433, 22.364], [8.07, 2.389, 16.714], [4.264, 4.494, 24.184], [4.181, 0.371, 20.529], [2.51, 2.091, 22.173], [0.77, 4.491, 24.188], [9.512, 7.345, 22.172], [6.018, -0.432, 22.361], [3.79, 2.993, 19.417], [10.14, 4.544, 16.137], [2.054, 0.594, 18.211], [2.59, 4.648, 19.992], [7.236, 5.767, 20.428], [0.766, 5.642, 20.535], [6.019, 8.596, 23.75], [6.012, 2.094, 22.17], [7.825, 1.838, 18.813], [7.765, 4.496, 24.188], [9.841, 3.969, 20.215], [1.219, 3.117, 20.077], [0.76, 2.049, 24.128], [9.514, 3.346, 23.762], [6.089, 4.139, 20.325], [6.018, 4.815, 22.368], [2.08, 5.494, 18.313], [7.766, 5.934, 22.658], [5.822, 8.414, 18.845], [10.044, 7.174, 14.531], [2.52, 8.593, 23.751], [0.77, 5.928, 22.656], [9.623, 9.698, 19.874], [0.935, 8.597, 19.317], [2.526, 7.34, 22.166], [7.759, 2.052, 24.131], [4.274, 7.302, 24.124], [9.518, 4.819, 22.376], [7.434, 7.274, 19.099], [4.266, 0.682, 22.65], [1.728, 9.306, 17.358], [0.973, 7.433, 16.852], [7.922, 3.245, 20.443], [9.333, 5.486, 18.862], [0.775, 7.299, 24.122], [0.31, 9.958, 16.191], [2.518, 4.813, 22.366], [9.517, 8.597, 23.756], [0.664, 0.492, 20.576], [4.572, 4.634, 16.725], [0.768, 9.74, 24.181], [8.416, 4.482, 17.134], [4.628, 2.837, 17.456], [4.395, 5.355, 20.534], [2.514, -0.435, 22.362], [0.765, 0.681, 22.655], [2.516, 3.344, 23.758], [7.777, 0.627, 20.505], [6.019, 7.343, 22.166], [7.864, 8.752, 20.38], [2.018, 8.0, 14.121], [6.481, 3.671, 18.39], [9.337, 5.152, 14.056], [6.012, 0.971, 18.595], [8.262, -0.043, 14.913], [9.227, 0.382, 18.35], [7.101, 2.192, 14.627], [10.406, 1.759, 16.533], [5.743, 6.331, 15.557], [3.306, 1.026, 14.904], [2.73, 2.64, 16.658], [9.379, 2.697, 14.295], [2.362, 4.841, 15.84], [9.561, 3.046, 18.481], [7.105, 8.164, 14.781], [3.538, 6.675, 15.065], [6.21, 10.367, 13.294], [1.173, 1.604, 14.066], [9.212, 8.409, 16.034]]}, "notes_on_the_results": {"known_limit": "Where our DFT code holds a lanthanide's 4f shell in the core, it uses pslibrary's PAW files with an added f projector. That projector was set by agreement with VASP, so a repeat in VASP isn't wholly independent. "}, "run_times": ["melt and quench of 2 cells with the learned potential PET-MAD, 64 runs (164 atoms): 2,838 to 6,521 s each on 4 vCPUs (AMD EPYC, Intel Xeon).", "r²SCAN relaxation in our DFT code, 127 runs (164 atoms): 148 to 838 s each on 16 vCPUs (AMD EPYC, Intel Xeon).", "HSE06 single point in our DFT code, 4 runs (164 atoms): 502 to 893 s each on 16 vCPUs (AMD EPYC, Intel Xeon)."]}